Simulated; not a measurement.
{"formula": "TaRhB", "space_group": "Cmcm", "property": "plasma frequency and Fermi velocity", "method": {"name": "r²SCAN", "program": "The DFT code and BoltzTraP2 26.3.1", "known_error": "In our tests on 28 metals, its plasma frequencies missed the measured ones by 13% in the median and were mostly too high, most of all in the magnets Fe and FeSn, at 1.7 and 2.6 times the measured."}, "notes": ["BoltzTraP2 interpolated the bands from 3080 irreducible k-points. The sums over the Fermi surface are at 300 K, without spin–orbit coupling. The plasma frequency is Drude's, unscreened. All electrons are taken to have one mean free path λ, which isn't calculated. Correlations that make electrons heavier are left out.", "These are the figures of the magnetic order that is given, and can change much with that order."], "caution": "The crystal's structure or ground state is in some doubt; see the notes after the results.", "structure": {"cell": {"a": 3.364, "b": 14.196, "c": 3.064}, "sites": [["Ta", "4c", 0, 0.0927, 0.25], ["Rh", "4c", 0, 0.3066, 0.25], ["B", "4c", 0, 0.4675, 0.25]], "relaxed_in": "r²SCAN", "starting_structure": "a calculated one from the Alexandria database"}, "values": {"plasma_frequency_eV": 4.69, "rms_fermi_velocity_1e5_m_per_s": 4.04, "resistivity_times_mean_free_path_1e-16_ohm_m2": 10.7, "lowest_plasma_frequency_eV": 2.62, "highest_plasma_frequency_eV": 6.2, "resistivity_times_mean_free_path_along_best_axis_1e-16_ohm_m2": 6.77, "resistivity_times_mean_free_path_along_worst_axis_1e-16_ohm_m2": 23.5, "spin_polarisation_of_current_percent": 12}, "ground_state": {"method": "r²SCAN", "program": "dft", "energy_above_hull_meV_per_atom": 67, "magnetic_order": "ferromagnetic", "kind_of_order_is_decided_in_this_method": false}, "notes_on_the_results": {"notes": ["The plasma frequency is 6.20 eV along a, 4.55 along c and 2.62 along b, with a root mean square of 4.69.", "The resistivity times λ is 6.77 × 10⁻¹⁶ Ω m² along a, 11.2 along c and 23.5 along b, with a harmonic mean of 10.7.", "The mean plasma frequency is 3.51 eV for the majority spin and 3.12 eV for the minority spin, which add in squares. In these sums the two spins have 0.25 and 0.38 states per eV and atom, with root-mean-square velocities of 4.77 and 3.46 × 10⁵ m/s. With one relaxation time, the current's spin polarisation is 12%, in favour of the majority spin.", "The remaining notes are on the crystal's structure and ground state.", "The magnetic order is undecided, since the lowest states are too close to rank with confidence. DFT often gives a metal weak moments that the real one lacks, so this one's may not be real."]}, "run_times": {"this_property": ["r²SCAN single point with band energies, 9 runs (6 atoms, 1,296 k-points, spin-polarised): from 9 s (bands at 1,027 k-points) to 15 s (bands at 1,120 k-points) on 16 vCPUs (AMD EPYC), summing to 1.8 min.", "BoltzTraP2, band interpolation and Boltzmann transport, 4 runs (6 atoms, 10 bands): from 10 s (460 irreducible k-points) to 1.7 min (3,080 irreducible k-points) on 4 vCPUs (Intel Xeon), summing to 2.4 min.", "Together these used 38 vCPU-minutes."]}}